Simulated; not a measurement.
{"formula": "BiCrPaO6", "space_group": "P-31c", "property": "relaxed structure and formation energy", "method": {"name": "r²SCAN", "program": "dft", "known_error": "On compounds of Pa to Cm in our tests, with or without rVV10, it missed over 50 measured formation enthalpies by 0.07 to 0.08 eV per atom and 147 volumes by 2.2% on average. Its competing phases and elements may have used any of our builds. Put on one zero, their energies agreed within 0.13 meV per atom in nine of ten, but about one magnetic run in fifty ended in another state."}, "notes": ["A learned potential took the relaxation's first steps, and DFT finished it. No distortion of lower symmetry was looked for, except any that an order of spins or orbitals brings, so the crystal may be unstable against one.", "The values with spin–orbit coupling rest on a further run, with no atom moved and the spins started along c. All the others leave it out. With Pa to Cm we haven't tested the coupling's effect on the formation energy against measurement, and it can differ much between functionals and between programs.", "The hull is built from a list of measured and predicted phases of these elements, in the same method. Most of those were relaxed by a learned potential and then loosely by DFT, which in a few left the potential's cell as it was.", "In our tests the cohesive energies of 22 transition metals missed by 0.4 eV per atom on average, and a compound carries its elements' errors in proportion.", "In our tests the cohesive energies of Th to Cm missed by up to 1 eV per atom.", "Without spin–orbit coupling, which lowers free atoms of Tl, Pb, Bi and Po, the cohesive energy is too high.", "Our list of phases has no other structure of this formula, so none was compared.", "Few compounds of Pa have been made, so a missing competing phase is likelier than usual.", "Protactinium has no stable isotope, so this crystal is radioactive.", "r²SCAN can choose the wrong magnetic order, or give one to a crystal that really has none."], "caution": "Some of these results are doubtful; see the notes after them.", "structure": {"cell": {"a": 5.447, "c": 9.673}, "sites": [["Bi", "2b", 0, 0, 0], ["Cr", "2c", "1/3", "2/3", 0.25], ["Pa", "2d", "2/3", "1/3", 0.25], ["O", "12i", 0.0336, 0.3766, 0.1397]], "relaxed_in": "r²SCAN", "before_relaxation": {"source": "a calculated one from the Alexandria database", "space_group": "P-31c", "cell": {"a": 5.494, "c": 9.699}, "sites": [["Bi", "2b", 0, 0, 0], ["Cr", "2c", "1/3", "2/3", 0.25], ["Pa", "2d", "2/3", "1/3", 0.25], ["O", "12i", 0.0228, 0.3643, 0.1375]]}}, "values": {"formation_energy_eV_per_atom": -2.474, "energy_above_hull_meV_per_atom": 151, "cohesive_energy_eV_per_atom": 5.72, "band_gap_eV": 0.55, "gap_is_direct": false, "least_direct_gap_eV": 0.6, "density_g_per_cm3": 7.86, "volume_Å3_per_atom": 13.81, "magnetic_order": "antiferromagnetic", "kind_of_order_is_decided_in_this_method": false, "net_moment_μB_per_formula_unit": 0.0, "formation_energy_with_spin_orbit_eV_per_atom": -2.428, "band_gap_with_spin_orbit_eV": 0.5, "dimensions_of_bonding": 3, "is_polar": false, "nearest_neighbours_Å": {"Cr–O": 1.93, "Pa–O": 2.17, "Bi–O": 2.39}, "neighbours": {"Bi": "6 O at 2.39 Å [BiO₆ octahedron]", "Cr": "6 O at 1.93 Å [CrO₆ octahedron, angles 86 to 92°]", "Pa": "6 O at 2.17 Å [PaO₆ octahedron, angles 74 to 98°]", "O": "1 Cr at 1.93 Å, 1 Pa at 2.17 Å and 1 Bi at 2.39 Å"}, "shortest_distances_of_other_pairs_Å": {"Cr–Pa": 3.14, "Bi–Cr": 3.97, "Bi–Pa": 3.97}, "lowest_mixture_of_other_formulas": [{"formula": "BiPaO4", "space_group": "R-3m", "share_of_atoms": 0.667, "formation_energy_eV_per_atom": -2.845, "structure_is_from": "our own calculations"}, {"formula": "CrO2", "space_group": "P4_2/mnm", "share_of_atoms": 0.333, "formation_energy_eV_per_atom": -2.185, "structure_is_from": "the Materials Project"}], "energy_above_that_mixture_meV_per_atom": 151}, "notes_on_the_results": {"notes": ["Through its 6 O, Bi shares corners with 6 Cr and 6 Pa. Through its 6 O, Cr shares edges with 3 Pa, and corners with 6 Bi. Through its 6 O, Pa shares edges with 3 Cr, and corners with 6 Bi.", "The formation energy is relative to rhombohedral Bi, antiferromagnetic bcc Cr, tetragonal Pa and O₂ molecules.", "The magnetic order is undecided, since the lowest states are too close to rank with confidence.", "The gap depends on the order: in r²SCAN and on the same k-points, another state, with a net moment of 2.0 μB per formula unit, has a gap that is 0.36 eV narrower.", "A distortion to a lower symmetry strains the crystal by up to 1.4% and shifts atoms by up to 0.03 Å, which is averaged out in the structure that is given. Before that averaging, Cr has 6 O (2 at 1.88, 2 at 1.93 and 2 at 1.98 Å).", "The band gap is indirect, from a point near k = (0.2, 0, 0) to M. The least direct gap lies at a point near k = (0.3, 0, 0). Here k is in the reciprocal axes of the conventional cell.", "Spin–orbit coupling changes the gap by at most a third, and on average narrows the direct gaps by under a third of the least one, so the bands are taken not to be inverted by it.", "Without a U, the gap in r²SCAN of a compound with moments on an open d shell can be several times too narrow."]}, "run_times": {"relaxation_and_ground_state": ["The learned potential PET-OMat, first guess at the structure, which DFT may not use (18 atoms): 6 s on 4 vCPUs (AMD EPYC).", "r²SCAN single point, 3 runs (18 atoms): from 18 s (48 k-points, spin-polarised) to 22 s (144 k-points, light settings) on 4 vCPUs (Intel Xeon), summing to 60 s.", "r²SCAN single point, 21 runs (spin-polarised): from 8 s (18 atoms, 144 k-points, light settings) to 78 s (36 atoms, 72 k-points, light settings) on 16 vCPUs (Intel Xeon), summing to 12 min.", "r²SCAN relaxation, 6 runs (spin-polarised): from 26 s (18 atoms, 180 k-points, 2 steps) to 3.4 min (36 atoms, 45 k-points, 10 steps) on 16 vCPUs (Intel Xeon), summing to 8.0 min.", "r²SCAN single point, 2 runs (spin-polarised, light settings): 24 s (18 atoms, 144 k-points) and 43 s (36 atoms, 72 k-points) on 16 vCPUs (Intel Xeon).", "r²SCAN single point with band energies, 3 runs (18 atoms, spin-polarised): from 14 s (48 k-points, bands at 14 k-points) to 54 s (180 k-points, bands at 163 k-points) on 16 vCPUs, summing to 2.0 min.", "r²SCAN+SOC single point with band energies, 2 runs (18 atoms, 48 k-points): 64 s (bands at 14 k-points) and 74 s (with a search for the band edges over many further k-points) on 16 vCPUs (Intel Xeon).", "Together these used 6.8 vCPU-hours."]}}